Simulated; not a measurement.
{"formula": "LiBa2AlGe2", "space_group": "Ibam", "property": "orbital make-up of the electronic states", "method": {"name": "r²SCAN, with Löwdin's projections of the states", "program": "our DFT code", "known_error": "In our tests on 61 crystals, our DFT code and VASP agreed within 0.05 eV on a centre and 1 point on a share nine times in ten, but another choice of orbitals often changes a share by 10 to 60% of itself, and typically moves a centre by 0.1 eV, or by 0.3 for an early metal's d and 0.7 for a metal's p."}, "notes": ["Our DFT code projects the states on free atoms' orbitals, made orthogonal by Löwdin's method, and our own script averages over energy, so counts and shares are approximate.", "A shell's centre is the mean energy of the middle 80% of its filled states, over all its element's atoms, and its marks are the means around their 10% and 90% points. Its count includes its share of the bonds, so a formally empty shell has one too.", "Energies are from the Fermi level, and states are counted down to −17 eV. A shell may have gaps between its marks, so its centre is a mean and needn't be a level. Weight in a distant band can pull a mark far out, and the centre too.", "Densities of states are of both spins, and are converged to about 5%, except beside narrow peaks and in dips. Those at the Fermi level are averaged over about 0.1 eV, so beside a steep edge they take in its tail.", "The rest of the states lies in shells that aren't named, such as most elements' outer s, or in no orbital, as between the atoms. Most metals' empty p shells aren't projected on, so their neighbours' counts and shares take in part of that weight.", "The empty d shell of Ba is projected on for the shares, and not for the counts.", "The d shell of Ba is wide enough to take in part of the neighbours' states, so its weight at the Fermi level can be too high.", "These states are calculated without spin–orbit coupling, which would split Ba 5p."], "structure": {"cell": {"a": 6.554, "b": 15.273, "c": 6.491}, "sites": [["Li", "4a", 0, 0, 0.25], ["Ba", "8j", 0.2387, 0.1614, 0], ["Al", "4b", 0.5, 0, 0.25], ["Ge", "8j", 0.2313, 0.4044, 0]], "relaxed_in": "r²SCAN", "starting_structure": "a calculated one from the Alexandria database"}, "values": {"filled_shells": {"Ba 5p": {"electrons_per_atom": 5.9, "centre_eV": -14.22, "lower_mark_eV": -14.5, "upper_mark_eV": -13.8}, "Al 3p": {"electrons_per_atom": 2.1, "centre_eV": -4.19, "lower_mark_eV": -9.6, "upper_mark_eV": -1.6}, "Ge 4s": {"electrons_per_atom": 1.5, "centre_eV": -7.99, "lower_mark_eV": -9.3, "upper_mark_eV": -4.2}, "Ge 4p": {"electrons_per_atom": 3.9, "centre_eV": -1.91, "lower_mark_eV": -4.4, "upper_mark_eV": -0.6}}, "states_at_the_fermi_level_per_eV_per_atom": 0.071, "mean_states_per_eV_per_atom_in_ranges_from_the_fermi_level": {"−1.5 to 0 eV": 0.44, "−0.3 to 0 eV": 0.091, "0 to 0.3 eV": 0.074, "0 to 1.5 eV": 0.46}, "shares_at_the_fermi_level_percent": {"Ge 4p": 55, "Ba 5d": 37, "Al 3p": 2, "Ge 4s": 1, "the rest": 6}, "states_at_the_fermi_level_per_eV_per_atom_of_its_element": {"Ba 5d": 0.079, "Al 3p": 0.007, "Ge 4s": 0.001, "Ge 4p": 0.12}}, "ground_state": {"method": "r²SCAN", "program": "our DFT code", "energy_above_hull_meV_per_atom": 0, "magnetic_order": "none"}, "notes_on_the_results": {"notes": ["Within 1.5 eV of the Fermi level the density of states, per eV and atom and averaged over about 0.1 eV, is highest (1.17) at +0.75 eV. It stays above half of that from +0.58 to +0.93 eV. Within 1.5 eV of the Fermi level it is lowest (0.060) at +0.10 eV."]}, "run_times": {"this_property": ["Our DFT code, r²SCAN single point with density of states, 2 runs (12 atoms, 6×6×6 k-mesh, 11×11×11 k-mesh for the density of states): 59 to 82 s each on 16 vCPUs (Intel Xeon).", "Of these, the runs added for the analysis of the shells (methods run: r²SCAN) used 16 vCPU-minutes.", "Of these, the runs added for the analysis of the Fermi level (methods run: r²SCAN) used 22 vCPU-minutes.", "A calculation may also rest on runs that weren't added for it."]}}